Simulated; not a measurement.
{"material": "amorphous As₂₃Ag₂₁Ge₉Se₄₇", "nominal_atomic_percent": {"Ag": 21.0, "As": 23.0, "Ge": 9.0, "Se": 47.0}, "how_its_cells_were_made": "The learned potential PET-MAD-S 1.6 cooled 6 melts of about 100 atoms (starting temperature 1100 K) at 8.3 to 8.6 K/ps, under 1 GPa and with its pressure corrected to DFT's, to 45% of their starting temperature, and then to 300 K in a few ps. VASP, in r²SCAN+rVV10 without spin, then relaxed each glass's atoms and volume at 0 K. The melts were cooled under a load, which was chosen to bring six trial glasses near their measured densities. So fast a quench leaves more disorder than a real glass has, and the composition may really crystallise or unmix.", "cells": 6, "density": {"method": "The volume that VASP's r²SCAN+rVV10 gave after the learned potential's quench.", "known_error": "It was about 4% under the measured density in 32 chalcogenide glasses and films.", "g_per_cm3": 5.57}, "thermal_conductivity": {"method": "Calculated by the harmonic theory of Allen and Feldman, in r²SCAN+rVV10 without spin, by our plane-wave PAW DFT code. That relaxed each cell's atoms again at its volume, to 0.003 eV/Å, and found its force constants by perturbation theory, at 420 eV and Γ. They were interpolated to 4×4×4 wavevectors, with the long-ranged forces of the Born charges. Those forces are left out in cells 2, 3, 4 and 6, where the filled and empty levels at that k-point, which may be a defect's, lie within 0.5 eV, and the levels there are smeared by 0.05 eV. A mode's diffusivity sums its couplings to the others by the heat flux, and we gave that sum's delta function a Gaussian's standard deviation of 0.37 to 0.38 meV, which is four spacings of the lower half of the modes. The modes have Bose–Einstein statistics, and the structure is frozen at every temperature. Anharmonicity, the long free paths of sound waves, any electrons' heat and a film's interfaces are left out.", "known_error": "It usually reads low, and it failed its check on changes. For about 35 chalcogenide glasses and films at room temperature, it gave a median of about 0.75 of the measured value, and 0.6 to 1.15 for eight in ten. Most bulk selenides read about 0.7, as did Ge₂Sb₂Te₅, the best-measured film, while one laboratory's films and two Te-rich glasses mostly read high. It followed the changes among bulk Ge–Ga–Se glasses, but among like tellurides it did worse than assuming none. Other temperatures are unchecked, and many such glasses soften or crystallise below 600 K.", "numerical_tests": "In tests on about ten chalcogenide cells, another k-point moved the value at 300 K by up to 4%, and the recommended 500 eV by about 1% at most. Leaving out the Born charges' forces lowered it by 2 to 6%. VASP's force constants, with our own sum, gave 7% more in one cell. Twice the atoms moved GeSe₂'s by −1 ± 3%.", "cautions": ["Some of these results are doubtful; see the notes after them."], "at_300_k_w_per_m_k": 0.189, "its_standard_error_over_the_cells": 0.004, "by_cell_at_300_k_w_per_m_k": {"1": 0.179, "2": 0.196, "3": 0.193, "4": 0.202, "5": 0.174, "6": 0.188}, "thermal_diffusivity_at_300_k_mm2_per_s": 0.118, "by_temperature_w_per_m_k": {"100 K": 0.171, "150 K": 0.181, "200 K": 0.185, "250 K": 0.187, "300 K": 0.189, "400 K": 0.19, "500 K": 0.19, "600 K": 0.191}, "notes_on_the_results": {"cautions": ["In cell 3, some interpolated modes away from Γ are imaginary, and are left out."]}}, "minimum_thermal_conductivity": {"method": "Cahill and Pohl's formula, for comparison, with the speeds of sound from Voigt's averages of VASP's r²SCAN+rVV10 elastic constants. For those a learned potential proposed how the ions follow a strain.", "known_error": "It reads high. For about 35 chalcogenides, the value at 300 K was a median 1.3 times the measured one, and 1.1 to 2.1 for eight in ten. Such cells' Young's moduli average about 14% under the measured ones, so the speeds are probably a little low.", "longitudinal_and_transverse_speeds_km_per_s": [2.76, 1.41], "at_300_k_w_per_m_k": 0.36, "at_high_temperature_w_per_m_k": 0.36}, "thermodynamics": {"method": "Our harmonic sums over the same r²SCAN+rVV10 modes of our DFT code, at constant volume.", "known_error": "They weren't checked against measurements. They leave out anharmonicity, expansion, the glass transition and the configurational entropy.", "heat_capacity_j_per_g_k": {"100 K": 0.219, "150 K": 0.255, "200 K": 0.272, "250 K": 0.281, "300 K": 0.286, "400 K": 0.291, "500 K": 0.294, "600 K": 0.295}, "vibrational_entropy_at_300_k_j_per_k_and_mole_of_atoms": 43.1, "zero_point_energy_mev_per_atom": 24.2}, "vibrations": {"method": "Our sums over the same harmonic r²SCAN+rVV10 modes and Allen–Feldman diffusivities of our DFT code, with the cells pooled. A participation ratio is 1 where all atoms share a mode's energy equally.", "known_error": "They weren't checked against measurements. In four cells of various glasses, VASP's wavenumbers agreed within about 5 cm⁻¹ (root mean square). So small a cell describes the lowest band poorly, and overstates a localised mode's participation ratio.", "columns": ["per cent of the modes", "their mean diffusivity in mm²/s", "per cent of the conductivity at 300 K", "their mean participation ratio at Γ", "per cent of the infrared intensity at Γ, by the Born charges of cells 1 and 5"], "by_wavenumber_per_cm": {"0 to 20": [2.4, 0.415, 8.9, 0.18, 0.6], "20 to 40": [9.9, 0.235, 20.4, 0.32, 1.7], "40 to 60": [11.7, 0.204, 21.1, 0.43, 2.8], "60 to 80": [10.8, 0.18, 17.0, 0.47, 2.9], "80 to 100": [9.4, 0.142, 11.6, 0.44, 4.1], "100 to 120": [8.3, 0.11, 7.8, 0.39, 4.6], "120 to 140": [7.2, 0.076, 4.7, 0.3, 7.2], "140 to 160": [5.9, 0.053, 2.6, 0.22, 6.4], "160 to 180": [4.9, 0.034, 1.4, 0.15, 8.4], "180 to 200": [5.2, 0.025, 1.1, 0.13, 7.1], "200 to 220": [5.0, 0.017, 0.7, 0.11, 9.1], "220 to 240": [6.4, 0.022, 1.1, 0.14, 14.4], "240 to 260": [6.1, 0.019, 0.9, 0.12, 9.7], "260 to 280": [4.5, 0.014, 0.5, 0.08, 11.5], "280 to 300": [1.8, 0.007, 0.1, 0.04, 4.8], "300 to 320": [0.6, 0.008, 0.0, 0.03, 4.6]}}, "run_times": ["r²SCAN+rVV10 relaxation, perturbation theory with a field and Allen–Feldman sums in our DFT code, 2 runs (100 atoms): 3,327 to 5,248 s each on 16 vCPUs (AMD EPYC).", "r²SCAN+rVV10 relaxation, perturbation theory and Allen–Feldman sums in our DFT code, 4 runs (100 atoms): 2,995 to 3,496 s each on 16 vCPUs (AMD EPYC)."]}